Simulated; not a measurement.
{"formula": "Rb2PaI2Br4", "space_group": "I4/mmm", "property": "effective masses", "method": {"name": "r²SCAN+rVV10 without spin–orbit coupling or phonons, as the bare bands' conductivity masses, averaged over each edge's carriers at 300 K", "program": "The DFT code and BoltzTraP2 26.3.1"}, "notes": ["A carrier's mass is the harmonic mean over directions.", "The distance to the next band is the least at one k-point, among the states within 0.1 eV of the edge.", "The moments are held in their order, which a real crystal may have lost at 300 K. Another order, even of nearly the same energy, can halve or double a heavy mass.", "Values are capped at 50 mₑ. A heavier mass is only rough, and the interpolation's noise can make it far too light.", "In reality an actinide's 5f bands are much changed by spin–orbit coupling and by correlation, which are left out, so the figures for any edge that is made of them are only a rough guide.", "The remaining notes are on the crystal's structure and ground state.", "Few compounds of Pa have been made, so a missing competing phase is likelier than usual.", "A partly filled 5f shell has several states in r²SCAN, and a calculation can end in one that is up to 0.1 eV per atom above the lowest, with another gap and another ranking of the magnetic orders.", "r²SCAN puts the filled 5f levels of protactinium too high and the empty ones too low, so the real gap may be much wider than r²SCAN's, as it was by 1.5 to 2 eV in our tests of three dioxides.", "With spin–orbit coupling a gap in r²SCAN+rVV10 is usually too narrow, so it needn't be nearer the real one than the gap without.", "r²SCAN+rVV10 can choose the wrong magnetic order, or give one to a crystal that really has none."], "caution": "Some of these results are doubtful; see the notes after them.", "values": {"electron_mass_mₑ": 48, "electron_masses_by_direction_mₑ": {"in the ab plane": 34, "along c": "over 50"}, "electron_density_of_states_mass_mₑ": 17, "effective_density_of_conduction_states_at_300_K_per_cm3": 1.8e+21, "distance_to_the_next_conduction_band_of_its_spin_eV": 0.02, "hole_mass_mₑ": "over 50", "hole_masses_by_direction_mₑ": {"in the ab plane": "over 50", "along c": "over 50"}, "hole_density_of_states_mass_mₑ": 22, "effective_density_of_valence_states_at_300_K_per_cm3": 2.5e+21, "distance_to_the_next_valence_band_of_its_spin_eV": 1.94}, "structure": {"cell": {"a": 7.773, "c": 11.677}, "sites": [["Rb", "4d", 0, 0.5, 0.25], ["Pa", "2a", 0, 0, 0], ["I", "4e", 0, 0, 0.2605], ["Br", "8h", 0.2525, 0.2525, 0]], "relaxed_in": "r²SCAN+rVV10", "starting_structure": "a calculated one from the Alexandria database"}, "ground_state": {"method": "r²SCAN+rVV10", "program": "dft", "energy_above_hull_meV_per_atom": 15, "magnetic_order": "antiferromagnetic", "kind_of_order_is_decided_in_this_method": false}, "notes_on_the_results": {"notes": ["Electrons: 34.1 mₑ in the ab plane and 300 along c, with a harmonic mean of 48.5. Their density-of-states mass, with all bands and valleys, is 17.0 mₑ. At the edge's own wavevector, the next band of its spin lies 0.15 eV higher. Among the states within 0.1 eV of the edge, that vertical distance falls to about 0.02 eV.", "Holes: 2400 mₑ in the ab plane and over 100000 along c, with a harmonic mean of 3600. Their density-of-states mass, with all bands and valleys, is 21.6 mₑ. At the edge's own wavevector, the next band of its spin lies 2.34 eV lower. Among the states within 0.1 eV of the edge, that vertical distance falls to about 1.94 eV.", "The gap of these bands, 1.23 eV, is well under HSE06's, 3.32, so their edges may be other states than the real ones, or have other shapes.", "The magnetic cell is twice as large as the crystal's primitive cell. That folds the bands, so the next band can be the same one, brought from another wavevector.", "The remaining notes are on the crystal's structure and ground state.", "The ground state's moments on protactinium are the spins alone, without the orbital moments that spin–orbit coupling brings. The real moments on protactinium, and their order, may be quite different, or they may vanish.", "The magnetic order is undecided, since the lowest states are too close to rank with confidence. The spins lie 7.8 Å or more apart and hardly couple, so they would be paramagnetic at all but the lowest temperatures.", "The gap depends on the order: in r²SCAN+rVV10 and on the same k-points, another state, with a net moment of 1.0 μB per formula unit, has a gap that is 0.08 eV narrower."], "on_the_method": {"known_error": "We have no test on magnets or on bands as narrow as its electrons' and holes', whose masses depend strongly on the functional, and whose real carriers often hop as small polarons."}}, "run_times": {"this_property": ["r²SCAN+rVV10 single point with band energies, 5 runs (18 atoms, 64 k-points, spin-polarised): from 16 s (bands at 24 k-points) to 3.8 min (bands at 320 k-points) on 16 vCPUs, summing to 10 min.", "BoltzTraP2, band interpolation and Boltzmann transport (18 atoms, 18 bands, 83 irreducible k-points): 4 s on 4 vCPUs (AMD EPYC).", "Together these used 2.7 vCPU-hours."]}}